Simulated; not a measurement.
{"formula": "Ba6Cd2In", "space_group": "Fmmm", "property": "optical response and colour of a metal", "method": {"name": "r²SCAN", "program": "dft", "known_error": "In our tests on 21 metals, its reflectance near 633 nm missed the measured one by 4 percentage points in the median, but by 19 to 28 in copper, TiN and AuAl₂, and in an earlier test by 38 in VN."}, "notes": ["The spectrum is that of independent particles, without local fields or spin–orbit coupling. The free electrons' damping isn't calculated, but taken as 0.1 eV. The transitions between bands are smeared by 0.1 eV, and their lifetimes, which would smooth peaks and dips, are left out.", "A reflectance is a flat surface's at normal incidence, and the colour is that of its mirror reflection in daylight. They and ε are means over polarisations. The film is free-standing and has that mean ε, and the sunlight is AM1.5G. The sphere is far smaller than the wavelength, and a value for a range is a mean over photon energy.", "Local fields would change ε most for light polarised perpendicular to its layers.", "The lowest plasmon is taken as the first energy at which ε₁ rises through zero with an ε₂ under 2, or under 5 if that zero is sharp. The strongest peak of energy loss can lie far higher."], "structure": {"cell": {"a": 6.082, "b": 15.476, "c": 18.231}, "sites": [["Ba", "8h", 0, 0.3709, 0], ["Ba", "16m", 0, 0.1279, 0.1666], ["Cd", "8i", 0, 0, 0.3334], ["In", "4a", 0, 0, 0]], "relaxed_in": "r²SCAN", "starting_structure": "a calculated one from the Alexandria database"}, "values": {"unscreened_plasma_energy_of_free_electrons_eV": 2.78, "least_unscreened_plasma_energy_over_polarisations_eV": 2.38, "polarisation_of_plasmon_and_onset": "along a", "lowest_plasmon_eV": 7.66, "interband_onset_eV": null, "reflectance_percent": {"450 nm": 43, "550 nm": 53, "633 nm": 61, "650 nm": 60}, "permittivity_at_633_nm": {"ε1": -6.6, "ε2": 9.2}, "interband_ε2": {"0.5 eV": 43, "0.75 eV": 30, "1 eV": 19, "1.25 eV": 16, "1.5 eV": 16, "2 eV": 8.4, "3 eV": 4.7, "5 eV": 2.4}, "plasmonic_quality_−ε1/ε2_at_633_nm": 0.71, "colour_CIELAB": {"L*": 78, "a*": 2, "b*": 12, "C*": 12}, "sunlight_absorbed_by_an_opaque_piece_percent": 44, "daylight_through_a_10_nm_film_percent": 50, "width_of_hyperbolic_range_eV": 0.0, "absorption_of_a_small_sphere_in_water_um2_per_um3": {"400 to 700 nm": 41, "700 to 1350 nm": 8.9}, "mean_interband_ε2_from_800_to_2500_nm": 23}, "ground_state": {"method": "r²SCAN", "program": "dft", "energy_above_hull_meV_per_atom": 6, "magnetic_order": "none"}, "notes_on_the_results": {"notes": ["The free electrons' plasma energy is 2.78 eV (3.0 along a, 2.4 along b and 2.9 along c). The plasmon is given for light polarised along a, where the crystal conducts best. With the transitions between bands, the lowest plasmon lies at 7.66 eV, where that polarisation's ε₁ rises through zero and ε₂, with the free electrons' part, is 0.58. By axis, the lowest plasmons are: 7.66 eV along a, 7.48 eV (a zero at 3.76 eV is too damped) along b and 7.70 eV along c.", "For light polarised along a, the ε₂ of the transitions between bands is already over 1 at 0.3 eV, the lowest energy that is looked at, so no onset is given. A clear window, in which it stays under 1 just above the plasmon, is looked for only where the plasmon lies under 5 eV.", "At 633 nm, by axis, ε is −7.8 + 8.3i along a, −4.0 + 11i along b and −7.9 + 8.5i along c. Depending on the polarisation, it reflects 65% along a, 53% along b and 64% along c, a contrast of 12 points.", "Between 0.5 and 5 eV, a small sphere of it in water absorbs with its most prominent peak at 3.12 eV, where its cross-section for each volume is 65 μm² per μm³ and ε is −1.5 + 3.3i for the polarisation that absorbs most. By 5 eV that cross-section has risen further, to 122. The sphere's plasmon needs ε₁ near −3.5 and a small ε₂.", "From 3.76 eV to 4.14 eV, ε₁ is negative for one polarisation and positive for another, and that is the widest of several such stretches. But to count as hyperbolic it has to be larger in size than ε₂ in both, and no such range is 0.05 eV wide. Within that stretch it comes nearest at 4.04 eV, where ε is −2.1 + 4.3i along a, 0.59 + 4.5i along b and −2.0 + 4.2i along c."]}, "run_times": {"this_property": ["r²SCAN single point with independent-particle optics (9 atoms, 160 k-points, 80-point k-mesh for the optics, 200 bands, k·p interpolation between the k-points): 2.2 min on 4 vCPUs (Intel Xeon)."]}}